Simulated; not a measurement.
{"material": "β-AlGaO₃/β-AlIn₀.₂₅Ga₀.₇₅O₃ on β-AlGaO₃(−201)", "family": "junctions of β-Ga₂O₃'s alloys", "design": {"substrate": "beta-AlGaO3", "face": "-201", "first": "beta-AlGaO3", "second": "beta-AlIn0.25Ga0.75O3"}, "junction": "β-AlGaO₃/β-AlIn₀.₂₅Ga₀.₇₅O₃ on β-AlGaO₃(−201)", "structure": "β-gallia", "substrate": "β-AlGaO₃", "face": "(−201)", "method": {"program": "dft", "version": "0.2.0 for most permittivities and relaxations of superlattices", "settings": "PAW at 520 eV. Each layer is relaxed in r²SCAN as a strained bulk crystal. Its band edges are those of a dielectric-dependent hybrid, which is PBE0 with its share of exact exchange set once to the inverse of the layer's electronic permittivity in r²SCAN. r²SCAN adds the shifts from a finer k-mesh and from spin–orbit coupling. The potentials at the atoms of an r²SCAN superlattice line up the two layers, whose middles are held while the interfaces relax, and the barriers are the mean of its two interfaces'."}, "check_against_measurements": {"summary": "The barrier for electrons was compared with 10 measured junctions of β-(Al,Ga)₂O₃ on β-Ga₂O₃ (Bhuiyan et al., 2020, 2021 and 2023; Wakabayashi et al., 2018), each a valence offset from photoemission plus measured gaps, with up to 52% Al, which was rounded to eighths. Its mean error was 0.07 eV in a value and 0.12 eV in a change between two junctions, but nine of the ten come from one laboratory and are uncertain by 0.15 to 0.2 eV, and four are on (100), which isn't offered here since its calculated value depends by up to 0.2 eV on where the alloy's cell is cut. The barrier for holes, on which the type of alignment rests, failed its check, and the face's effect, alloys with In or more Al, other substrates and the gaps are unchecked.", "properties": {"barrier for electrons": {"bar": "met", "least_change_taken_as_resolved": "0.2 eV"}}, "failed": {"barrier for holes": "an error in a change of 0.133 eV, against a bar of 0.06 and 0.125 for predicting no change"}}, "warnings": "An alloy is one small ordered cell, the interfaces are undoped, and the atoms don't vibrate. Whether a layer could be grown, or would relax its strain, separate or take another structure, is untested.", "definitions": "The barrier for electrons is the second layer's conduction edge less the first's, and that for holes is the first's valence edge less the second's. Of the four methods, the last is the result, and the only one that the check against measurements speaks of. The substrate only sets the lattice in the plane. Strain is positive under tension, against a lattice that in an alloy is interpolated linearly between calculated ones.", "barriers_from_the_first_layer_into_the_second_eV": {"r²SCAN": {"electrons": -0.214, "holes": -0.202}, "HSE06": {"electrons": -0.237, "holes": -0.2}, "dielectric-dependent hybrid": {"electrons": -0.263, "holes": -0.223}, "that hybrid with spin–orbit coupling": {"electrons": -0.263, "holes": -0.223}}, "calculated_alignment": "straddling (type I)", "layers": [{"material": "β-AlGaO₃", "is_an_ordered_model_of_an_alloy": true, "strains_along_the_cell_vectors_in_the_plane_percent": [0.0, 0.0], "principal_strains_in_the_plane_percent": [0.0, 0.0], "strain_along_the_growth_percent": -0.14, "mean_bonds_A": {"Al–O": 1.932, "Ga–O in tetrahedra": 1.842}, "electronic_permittivity_r2scan": 3.34, "share_of_exact_exchange": 0.299, "orbitals_of_the_edges_r2scan": {"valence": {"O 2p": 0.981, "Ga 4p": 0.007}, "conduction": {"O 2s": 0.309, "O 2p": 0.058, "Al 3s": 0.198, "Ga 4s": 0.426, "Ga 4p": 0.007}}, "gap_eV": {"r²SCAN": 3.95, "HSE06": 5.083, "dielectric-dependent hybrid": 6.335, "that hybrid with spin–orbit coupling": 6.335}, "structure_before_relaxing_A": {"symbols": ["O", "O", "O", "O", "O", "O", "O", "O", "O", "O", "O", "O", "Al", "Al", "Al", "Al", "Ga", "Ga", "Ga", "Ga"], "cell": [[14.462054, 0.0, 0.0], [0.0, 2.974, 0.0], [3.370981, 0.0, 4.613706]], "positions": [[3.233438, 0.0, 1.001174], [10.464465, 1.487, 1.001174], [12.817431, 0.0, 1.015015], [5.586404, 1.487, 1.015015], [8.066489, 0.0, 1.222632], [15.297516, 1.487, 1.222632], [9.766546, 0.0, 3.391074], [2.535519, 1.487, 3.391074], [5.015604, 0.0, 3.598691], [12.246631, 1.487, 3.598691], [14.599597, 0.0, 3.612532], [7.36857, 1.487, 3.612532], [4.937324, 0.0, 0.027682], [12.168351, 1.487, 0.027682], [12.895711, 0.0, 4.586024], [5.664684, 1.487, 4.586024], [14.458297, 0.0, 1.776277], [7.22727, 1.487, 1.776277], [3.374738, 0.0, 2.837429], [10.605765, 1.487, 2.837429]]}, "structure_after_relaxing_A": {"symbols": ["O", "O", "O", "O", "O", "O", "O", "O", "O", "O", "O", "O", "Al", "Al", "Al", "Al", "Ga", "Ga", "Ga", "Ga"], "cell": [[14.462054, 0.0, 0.0], [0.0, 2.974, 0.0], [3.391193, 0.0, 4.607455]], "positions": [[3.250216, -0.0, 0.974133], [10.481243, 1.487, 0.974133], [12.80004, -0.0, 0.975283], [5.569013, 1.487, 0.975283], [8.118379, -0.0, 1.18213], [15.349406, 1.487, 1.18213], [9.734869, 0.0, 3.425325], [2.503841, 1.487, 3.425325], [5.053207, -0.0, 3.632172], [12.284234, 1.487, 3.632172], [14.603032, -0.0, 3.633322], [7.372004, 1.487, 3.633322], [4.919969, -0.0, 0.009762], [12.150996, 1.487, 0.009762], [12.933278, -0.0, 4.597693], [5.702251, 1.487, 4.597693], [14.450998, -0.0, 1.769082], [7.21997, 1.487, 1.769082], [3.40225, -0.0, 2.838372], [10.633277, 1.487, 2.838372]]}}, {"material": "β-AlIn₀.₂₅Ga₀.₇₅O₃", "is_an_ordered_model_of_an_alloy": true, "strains_along_the_cell_vectors_in_the_plane_percent": [-1.76, -1.56], "principal_strains_in_the_plane_percent": [-1.76, -1.56], "strain_along_the_growth_percent": 1.41, "mean_bonds_A": {"In–O": 2.119, "Al–O": 1.936, "Al–O in tetrahedra": 1.788, "Ga–O in tetrahedra": 1.833}, "electronic_permittivity_r2scan": 3.39, "share_of_exact_exchange": 0.295, "orbitals_of_the_edges_r2scan": {"valence": {"O 2p": 0.98, "Al 3p": 0.006}, "conduction": {"O 2s": 0.286, "O 2p": 0.097, "In 5s": 0.165, "In 5p": 0.005, "Al 3s": 0.128, "Al 3p": 0.008, "Ga 4s": 0.294, "Ga 4p": 0.015}}, "gap_eV": {"r²SCAN": 3.534, "HSE06": 4.646, "dielectric-dependent hybrid": 5.849, "that hybrid with spin–orbit coupling": 5.849}, "structure_before_relaxing_A": {"symbols": ["O", "O", "O", "O", "O", "O", "O", "O", "O", "O", "O", "O", "In", "Al", "Al", "Al", "Al", "Ga", "Ga", "Ga"], "cell": [[14.462054, 0.0, 0.0], [0.0, 2.974, 0.0], [3.440598, 0.0, 4.700395]], "positions": [[3.248545, 0.0, 1.019986], [10.479572, 1.487, 1.019986], [12.832747, 0.0, 1.034087], [5.60172, 1.487, 1.034087], [8.084937, 0.0, 1.245605], [15.315965, 1.487, 1.245605], [9.817715, 0.0, 3.454791], [2.586688, 1.487, 3.454791], [5.069906, 0.0, 3.666308], [12.300933, 1.487, 3.666308], [14.654107, 0.0, 3.68041], [7.42308, 1.487, 3.68041], [4.937742, 0.0, 0.028202], [12.168769, 1.487, 0.028202], [12.964911, 0.0, 4.672193], [5.733884, 1.487, 4.672193], [14.4851, 0.0, 1.809652], [7.254073, 1.487, 1.809652], [3.417553, 0.0, 2.890743], [10.64858, 1.487, 2.890743]]}, "structure_after_relaxing_A": {"symbols": ["O", "O", "O", "O", "O", "O", "O", "O", "O", "O", "O", "O", "In", "Al", "Al", "Al", "Al", "Ga", "Ga", "Ga"], "cell": [[14.462054, 0.0, 0.0], [0.0, 2.974, 0.0], [3.403988, 0.0, 4.719101]], "positions": [[3.044138, -0.0, 1.064624], [10.535357, 1.487, 0.916067], [12.818987, -0.0, 1.006122], [5.629117, 1.487, 1.27333], [8.202015, -0.0, 1.177316], [15.181158, 1.487, 1.297763], [9.950667, -0.0, 3.344239], [2.484746, 1.487, 3.506301], [4.918162, -0.0, 3.83388], [12.393086, 1.487, 3.691122], [14.640822, -0.0, 3.656959], [7.232248, 1.487, 3.672644], [4.961121, 0.0, 0.003132], [12.178773, 1.487, -0.027618], [13.020982, -0.0, 4.664083], [5.536468, 1.487, 4.779319], [14.401958, -0.0, 1.844751], [7.346728, 1.487, 1.828373], [3.348837, -0.0, 2.905273], [10.83505, 1.487, 2.753332]]}}], "superlattice": {"thicknesses_A": {"β-AlGaO₃": 13.8, "β-AlIn₀.₂₅Ga₀.₇₅O₃": 14.2}, "atoms_held": [1, 4, 7, 10, 13, 16, 19, 22, 25, 28, 31, 34, 37, 40, 43, 46, 49, 52, 55, 58, 61, 64, 67, 70, 73, 76, 79, 82, 85, 88, 91, 94, 97, 100, 103, 106, 109, 112, 115, 118], "structure_before_relaxing_A": {"symbols": ["O", "O", "O", "O", "O", "O", "O", "O", "O", "O", "O", "O", "O", "O", "O", "O", "O", "O", "O", "O", "O", "O", "O", "O", "O", "O", "O", "O", "O", "O", "O", "O", "O", "O", "O", "O", "Al", "Al", "Al", "Al", "Al", "Al", "Al", "Al", "Al", "Al", "Al", "Al", "Ga", "Ga", "Ga", "Ga", "Ga", "Ga", "Ga", "Ga", "Ga", "Ga", "Ga", "Ga", "O", "O", "O", "O", "O", "O", "O", "O", "O", "O", "O", "O", "O", "O", "O", "O", "O", "O", "O", "O", "O", "O", "O", "O", "O", "O", "O", "O", "O", "O", "O", "O", "O", "O", "O", "O", "In", "In", "In", "Al", "Al", "Al", "Al", "Al", "Al", "Al", "Al", "Al", "Al", "Al", "Al", "Ga", "Ga", "Ga", "Ga", "Ga", "Ga", "Ga", "Ga", "Ga"], "cell": [[14.462054, 0.0, 0.0], [0.0, 2.974, 0.0], [5.923489, 0.0, 27.979668]], "positions": [[3.250216, 0.0, 0.974133], [6.641409, 0.0, 5.581588], [10.032602, 0.0, 10.189043], [10.481243, 1.487, 0.974133], [13.872436, 1.487, 5.581588], [2.801575, 1.487, 10.189043], [12.80004, 0.0, 0.975283], [1.729179, 0.0, 5.582738], [5.120372, 0.0, 10.190193], [5.569013, 1.487, 0.975283], [8.960206, 1.487, 5.582738], [12.351399, 1.487, 10.190193], [8.118379, 0.0, 1.18213], [11.509572, 0.0, 5.789585], [14.900765, 0.0, 10.39704], [0.887352, 1.487, 1.18213], [4.278545, 1.487, 5.789585], [7.669738, 1.487, 10.39704], [9.734869, 0.0, 3.425325], [13.126062, 0.0, 8.03278], [16.517255, 0.0, 12.640235], [2.503841, 1.487, 3.425325], [5.895034, 1.487, 8.03278], [9.286227, 1.487, 12.640235], [5.053207, 0.0, 3.632172], [8.4444, 0.0, 8.239627], [11.835593, 0.0, 12.847082], [12.284234, 1.487, 3.632172], [15.675427, 1.487, 8.239627], [4.604566, 1.487, 12.847082], [14.603032, 0.0, 3.633322], [3.532171, 0.0, 8.240777], [6.923364, 0.0, 12.848232], [7.372004, 1.487, 3.633322], [10.763197, 1.487, 8.240777], [14.15439, 1.487, 12.848232], [4.919969, 0.0, 0.009762], [8.311162, 0.0, 4.617217], [11.702355, 0.0, 9.224672], [12.150996, 1.487, 0.009762], [1.080135, 1.487, 4.617217], [4.471328, 1.487, 9.224672], [12.933278, 0.0, 4.597693], [16.324471, 0.0, 9.205148], [5.25361, 0.0, 13.812603], [5.702251, 1.487, 4.597693], [9.093444, 1.487, 9.205148], [12.484637, 1.487, 13.812603], [14.450998, 0.0, 1.769082], [3.380137, 0.0, 6.376537], [6.77133, 0.0, 10.983992], [7.21997, 1.487, 1.769082], [10.611163, 1.487, 6.376537], [14.002356, 1.487, 10.983992], [3.40225, 0.0, 2.838372], [6.793443, 0.0, 7.445827], [10.184636, 0.0, 12.053282], [10.633277, 1.487, 2.838372], [14.02447, 1.487, 7.445827], [2.953609, 1.487, 12.053282], [13.217717, 0.0, 14.886989], [16.621705, 0.0, 19.60609], [5.563639, 0.0, 24.325191], [6.246882, 1.487, 14.738432], [9.65087, 1.487, 19.457533], [13.054858, 1.487, 24.176634], [8.530512, 0.0, 14.828487], [11.9345, 0.0, 19.547588], [15.338488, 0.0, 24.266689], [15.802696, 1.487, 15.095695], [4.74463, 1.487, 19.814796], [8.148618, 1.487, 24.533897], [3.91354, 0.0, 14.999681], [7.317528, 0.0, 19.718782], [10.721516, 0.0, 24.437883], [10.892683, 1.487, 15.120128], [14.296671, 1.487, 19.839229], [17.700659, 1.487, 24.55833], [5.662192, 0.0, 17.166604], [9.06618, 0.0, 21.885705], [12.470168, 0.0, 26.604806], [12.658325, 1.487, 17.328666], [16.062313, 1.487, 22.047767], [19.466301, 1.487, 26.766868], [15.091741, 0.0, 17.656245], [18.495729, 0.0, 22.375346], [7.437663, 0.0, 27.094447], [8.104611, 1.487, 17.513487], [11.508599, 1.487, 22.232588], [14.912587, 1.487, 26.951689], [10.352347, 0.0, 17.479324], [13.756335, 0.0, 22.198425], [17.160323, 0.0, 26.917526], [17.405827, 1.487, 17.495009], [6.347761, 1.487, 22.21411], [9.751749, 1.487, 26.933211], [15.1347, 0.0, 13.825497], [4.076634, 0.0, 18.544598], [7.480622, 0.0, 23.263699], [7.890298, 1.487, 13.794747], [11.294286, 1.487, 18.513848], [14.698274, 1.487, 23.232949], [8.732507, 0.0, 18.486448], [12.136495, 0.0, 23.205549], [15.540483, 0.0, 27.92465], [15.710047, 1.487, 18.601684], [19.114035, 1.487, 23.320785], [2.13248, 1.487, 0.060218], [10.113483, 0.0, 15.667116], [13.517471, 0.0, 20.386217], [16.921459, 0.0, 25.105318], [17.520307, 1.487, 15.650738], [6.462241, 1.487, 20.369839], [9.866229, 1.487, 25.08894], [13.522416, 0.0, 16.727638], [16.926404, 0.0, 21.446739], [5.868338, 0.0, 26.16584], [6.546575, 1.487, 16.575697], [9.950563, 1.487, 21.294798], [13.354551, 1.487, 26.013899]]}, "structure_after_relaxing_A": {"symbols": ["O", "O", "O", "O", "O", "O", "O", "O", "O", "O", "O", "O", "O", "O", "O", "O", "O", "O", "O", "O", "O", "O", "O", "O", "O", "O", "O", "O", "O", "O", "O", "O", "O", "O", "O", "O", "Al", "Al", "Al", "Al", "Al", "Al", "Al", "Al", "Al", "Al", "Al", "Al", "Ga", "Ga", "Ga", "Ga", "Ga", "Ga", "Ga", "Ga", "Ga", "Ga", "Ga", "Ga", "O", "O", "O", "O", "O", "O", "O", "O", "O", "O", "O", "O", "O", "O", "O", "O", "O", "O", "O", "O", "O", "O", "O", "O", "O", "O", "O", "O", "O", "O", "O", "O", "O", "O", "O", "O", "In", "In", "In", "Al", "Al", "Al", "Al", "Al", "Al", "Al", "Al", "Al", "Al", "Al", "Al", "Ga", "Ga", "Ga", "Ga", "Ga", "Ga", "Ga", "Ga", "Ga"], "cell": [[14.462054, 0.0, 0.0], [0.0, 2.974, 0.0], [5.923489, 0.0, 27.979668]], "positions": [[3.255831, 0.0, 0.948342], [6.641409, 0.0, 5.581588], [10.021891, 0.0, 10.180385], [10.460905, 1.487, 0.924048], [13.872436, 1.487, 5.581588], [2.815603, 1.487, 10.144861], [12.765, 0.0, 0.935528], [1.729179, 0.0, 5.582738], [5.108176, 0.0, 10.213102], [5.593586, 1.487, 0.942873], [8.960206, 1.487, 5.582738], [12.322232, 1.487, 10.175117], [8.12228, 0.0, 1.150733], [11.509572, 0.0, 5.789585], [14.909387, 0.0, 10.419223], [0.875029, 1.487, 1.184321], [4.278545, 1.487, 5.789585], [7.6578, 1.487, 10.388098], [9.732418, 0.0, 3.405942], [13.126062, 0.0, 8.03278], [16.751784, 0.0, 12.551194], [2.505037, 1.487, 3.422809], [5.895034, 1.487, 8.03278], [9.268352, 1.487, 12.623648], [5.043742, 0.0, 3.623701], [8.4444, 0.0, 8.239627], [11.711716, 0.0, 12.94546], [12.270355, 1.487, 3.620966], [15.675427, 1.487, 8.239627], [4.741517, 1.487, 12.857996], [14.592295, 0.0, 3.623576], [3.532171, 0.0, 8.240777], [6.997516, 0.0, 12.863731], [7.370366, 1.487, 3.6243], [10.763197, 1.487, 8.240777], [13.949015, 1.487, 12.791354], [4.935194, 0.0, -0.013577], [8.311162, 0.0, 4.617217], [11.685694, 0.0, 9.205189], [12.116321, 1.487, -0.051221], [1.080135, 1.487, 4.617217], [4.472061, 1.487, 9.19828], [12.928238, 0.0, 4.581236], [16.324471, 0.0, 9.205148], [5.352236, 0.0, 13.837519], [5.695344, 1.487, 4.582106], [9.093444, 1.487, 9.205148], [12.319445, 1.487, 13.912205], [14.419665, 0.0, 1.743751], [3.380137, 0.0, 6.376537], [6.775953, 0.0, 11.00682], [7.236054, 1.487, 1.752081], [10.611163, 1.487, 6.376537], [13.969021, 1.487, 10.940867], [3.391296, 0.0, 2.814227], [6.793443, 0.0, 7.445827], [10.145492, 0.0, 12.039055], [10.627269, 1.487, 2.795779], [14.02447, 1.487, 7.445827], [3.160496, 1.487, 11.964432], [13.214356, 0.0, 14.909367], [16.621705, 0.0, 19.60609], [5.575178, 0.0, 24.333672], [6.274207, 1.487, 14.795566], [9.65087, 1.487, 19.457533], [13.043544, 1.487, 24.224581], [8.567852, 0.0, 14.865817], [11.9345, 0.0, 19.547588], [15.353186, 0.0, 24.243168], [15.784908, 1.487, 15.097819], [4.74463, 1.487, 19.814796], [8.189167, 1.487, 24.543118], [3.921741, 0.0, 15.043805], [7.317528, 0.0, 19.718782], [10.723448, 0.0, 24.427521], [10.907012, 1.487, 15.130768], [14.296671, 1.487, 19.839229], [17.710102, 1.487, 24.566225], [5.674287, 0.0, 17.200678], [9.06618, 0.0, 21.885705], [12.258573, 0.0, 26.709963], [12.659715, 1.487, 17.3322], [16.062313, 1.487, 22.047767], [19.474377, 1.487, 26.77935], [15.100604, 0.0, 17.661892], [18.495729, 0.0, 22.375346], [7.540604, 0.0, 27.01094], [8.125035, 1.487, 17.524561], [11.508599, 1.487, 22.232588], [14.789601, 1.487, 26.946852], [10.364863, 0.0, 17.492072], [13.756335, 0.0, 22.198425], [17.088716, 0.0, 26.906181], [17.401271, 1.487, 17.502219], [6.347761, 1.487, 22.21411], [9.929994, 1.487, 26.986182], [15.107581, 0.0, 13.825606], [4.076634, 0.0, 18.544598], [7.49342, 0.0, 23.281903], [7.928527, 1.487, 13.858311], [11.294286, 1.487, 18.513848], [14.70095, 1.487, 23.25852], [8.739516, 0.0, 18.504043], [12.136495, 0.0, 23.205549], [15.44898, 0.0, 27.909574], [15.715882, 1.487, 18.614027], [19.114035, 1.487, 23.320785], [2.287857, 1.487, -0.042483], [10.142602, 0.0, 15.694971], [13.517471, 0.0, 20.386217], [16.914826, 0.0, 25.088067], [17.499759, 1.487, 15.660747], [6.462241, 1.487, 20.369839], [9.905319, 1.487, 25.125297], [13.532456, 0.0, 16.747323], [16.926404, 0.0, 21.446739], [5.896037, 0.0, 26.180592], [6.554548, 1.487, 16.625498], [9.950563, 1.487, 21.294798], [13.164859, 1.487, 26.104762]]}}, "run_times": ["r²SCAN relaxation of a strained layer in the DFT code (20 atoms): 27 s on 16 vCPUs (Intel Xeon).", "r²SCAN bands and permittivity of a strained layer in the DFT code (20 atoms): 112 s on 16 vCPUs (AMD EPYC).", "r²SCAN, HSE06, dielectric-dependent hybrid and spin–orbit levels of a strained layer in the DFT code (20 atoms): 102 s on 16 vCPUs (AMD EPYC).", "r²SCAN relaxation of a strained layer in the DFT code (20 atoms): 33 s on 16 vCPUs (AMD EPYC).", "r²SCAN bands and permittivity of a strained layer in the DFT code (20 atoms): 39 s on 16 vCPUs (AMD EPYC).", "r²SCAN, HSE06, dielectric-dependent hybrid and spin–orbit levels of a strained layer in the DFT code (20 atoms): 66 s on 16 vCPUs (Intel Xeon).", "r²SCAN relaxation of the superlattice (120 atoms): 47 s on 16 vCPUs (AMD EPYC)."]}